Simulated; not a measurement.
{"formula": "Bi6Ti3TeO18", "space_group": "P1", "property": "Seebeck coefficient against doping and temperature", "of": {"carriers": "holes"}, "method": {"name": "Boltzmann equation at a constant relaxation time, on HSE06's bands with spin–orbit coupling, as our own script fitted them to its levels and r²SCAN's", "program": "The DFT code and BoltzTraP2 26.3.1", "known_error": "In our only tests with gaps over 1 eV in r²SCAN, on three oxides and TiCoSb, whose gaps reach 2.2 eV, it fell short of all 14 measured coefficients, typically by a third."}, "notes": ["BoltzTraP2 interpolated the bands from 483 k-points that symmetry leaves distinct, and misses further points near the edges by about 1 meV.", "Each mass is that of one parabolic band with as many holes and the same conductivity or Seebeck coefficient.", "The values without an axis are for grains of all orientations side by side. In so low a symmetry the axes are the conductivity's principal ones, which are found anew at each doping and temperature.", "While one sign of carrier conducts, the coefficient depends on how the relaxation time changes with energy, and not on its length. The second set of values has scattering in proportion to the density of states, which in doped crystals missed measurements by more, nearly always falling short, and sometimes had the wrong sign.", "Doping only moves the Fermi level in the static crystal's bands, which is crude at 10²¹ per cm³. Phonon drag and polarons are left out, and whether the crystal can be so doped or so heated isn't calculated."], "caution": "Some of these results are doubtful; see the notes after them.", "structure": {"cell": {"a": 5.355, "b": 5.39, "c": 13.001, "alpha": 90.06, "beta": 101.88, "gamma": 90.17}, "sites": [["Bi", "1a", 0, 0, 0], ["Bi", "1a", 0.069, 0.4882, 0.2043], ["Bi", "1a", 0.2771, 0.4822, 0.6084], ["Bi", "1a", 0.4698, 0.5054, 0.0008], ["Bi", "1a", 0.6044, -0.0001, 0.2019], ["Bi", "1a", 0.7654, 0.0079, 0.6141], ["Ti", "1a", 0.1909, 0.0474, 0.4177], ["Ti", "1a", 0.3586, 0.0377, 0.7761], ["Ti", "1a", 0.8703, 0.5439, 0.7802], ["Te", "1a", 0.6909, 0.5577, 0.4242], ["O", "1a", 0.0495, 0.0741, 0.2794], ["O", "1a", 0.0679, 0.281, 0.7287], ["O", "1a", 0.1135, 0.7778, 0.7322], ["O", "1a", 0.2752, 0.2644, 0.098], ["O", "1a", 0.287, 0.7645, 0.0971], ["O", "1a", 0.3372, 0.0809, 0.5824], ["O", "1a", 0.3895, 0.3635, 0.4119], ["O", "1a", 0.3886, 0.0427, 0.9122], ["O", "1a", 0.4837, 0.8557, 0.4077], ["O", "1a", 0.5686, 0.3401, 0.7514], ["O", "1a", 0.6441, 0.84, 0.7543], ["O", "1a", 0.6802, 0.5479, 0.2782], ["O", "1a", 0.6973, 0.5858, 0.5755], ["O", "1a", 0.7744, 0.2676, 0.0978], ["O", "1a", 0.7858, 0.7655, 0.0991], ["O", "1a", 0.9228, 0.287, 0.4628], ["O", "1a", 0.9734, 0.5407, 0.9157], ["O", "1a", 0.9861, 0.7785, 0.452]], "relaxed_in": "r²SCAN", "starting_structure": "a guess, made by putting other elements into another crystal's structure, and relaxing or resizing it with learned potentials"}, "values": {"net_doping_per_cm3": [1e+18, 1e+19, 1e+20, 1e+21], "seebeck_coefficient_microvolt_per_K": {"300 K": [713, 515, 318, 136], "600 K": [774, 576, 377, 179], "900 K": [805, 606, 408, 209]}, "seebeck_coefficient_with_scattering_by_density_of_states_microvolt_per_K": {"300 K": [663, 465, 270, 104], "600 K": [753, 555, 358, 170], "900 K": [798, 600, 402, 208]}, "seebeck_coefficient_by_axis_microvolt_per_K": {"best conducting": {"300 K": [708, 510, 314, 135], "600 K": [776, 577, 379, 182], "900 K": [807, 608, 410, 211]}, "second": {"300 K": [726, 528, 331, 139], "600 K": [773, 575, 376, 174], "900 K": [800, 602, 403, 203]}, "third": {"300 K": [687, 489, 292, 115], "600 K": [761, 562, 365, 172], "900 K": [810, 612, 414, 221]}}, "conductivity_over_relaxation_time_1e18_per_ohm_m_s": {"300 K": [0.0057, 0.057, 0.56, 5.2], "600 K": [0.0046, 0.046, 0.46, 4.3], "900 K": [0.0039, 0.039, 0.38, 3.6]}, "conductivity_over_relaxation_time_by_axis_1e18_per_ohm_m_s": {"best conducting": {"300 K": [0.011, 0.11, 1.1, 9.8], "600 K": [0.0087, 0.087, 0.87, 8.1], "900 K": [0.0074, 0.074, 0.73, 6.9]}, "second": {"300 K": [0.0053, 0.053, 0.53, 5.3], "600 K": [0.0046, 0.045, 0.45, 4.2], "900 K": [0.0037, 0.037, 0.37, 3.5]}, "third": {"300 K": [0.00089, 0.0089, 0.086, 0.68], "600 K": [0.00061, 0.0061, 0.06, 0.53], "900 K": [0.0005, 0.005, 0.049, 0.46]}}, "fermi_level_below_the_valence_band_top_eV": {"300 K": [-0.15, -0.09, -0.03, 0.05], "600 K": [-0.36, -0.24, -0.12, 0.01], "900 K": [-0.58, -0.41, -0.23, -0.03]}, "conductivity_mass_in_electron_masses": {"300 K": [4.9, 4.9, 5.0, 5.4], "600 K": [6.1, 6.1, 6.1, 6.6], "900 K": [7.3, 7.3, 7.3, 7.8]}, "seebeck_mass_in_electron_masses": {"300 K": [5.5, 5.5, 5.5, 5.3], "600 K": [4.4, 4.4, 4.4, 4.0], "900 K": [3.7, 3.7, 3.7, 3.5]}, "highest_power_factor_over_relaxation_time_1e10_W_per_m_K2_s": {"300 K": 9.9, "600 K": 14, "900 K": 16}, "doping_at_that_power_factor_per_cm3": {"300 K": 7e+20, "600 K": 9e+20, "900 K": 1e+21}, "seebeck_coefficient_at_that_power_factor_microvolt_per_K": {"300 K": 159, "600 K": 186, "900 K": 209}, "gap_of_these_bands_eV": 3.59}, "ground_state": {"method": "r²SCAN", "program": "dft", "energy_above_hull_meV_per_atom": 0, "magnetic_order": "none"}, "notes_on_the_results": {"notes": ["The bands are r²SCAN's, corrected by a fit to HSE06's own levels at 61 k-points. Near the edges the fit misses a point that is left out of it by about 27 meV, on average.", "The bands have a gap of 3.59 eV, against a gap of 2.84 eV in r²SCAN with spin–orbit coupling.", "Within 0.3 eV of their top, the valence bands have maxima at the zone-boundary point k = (0.5, −0.5, 0) (one valley), at the zone-boundary point k = (−0.5, 0.5, 0.5) (one valley, 0.05 eV lower) and at the zone-boundary point k = (−0.5, 0.5, 0.5) (one valley, 0.19 eV lower). Here k is in the reciprocal axes of the conventional cell. Near the conduction band's bottom the fit misses one of HSE06's own levels by 99 meV. Valleys with a barrier of under 15 meV between them count as one.", "The highest power factor is sought among the dopings of 10¹⁷ to 10²¹ per cm³ that give the coefficient the carriers' own sign, and leave the Fermi level within 0.5 eV of the gap. At 900 K it is still rising at one of those limits.", "The remaining notes are on the crystal's structure and ground state.", "Without spin–orbit coupling, a wide gap in r²SCAN of an oxide of Bi is typically within about 10% of the measured edge of absorption."]}, "run_times": {"this_property": ["r²SCAN+SOC single point with band energies, 13 runs (28 atoms, 30 k-points): from 67 s (bands at 30 k-points) to 3.3 min (bands at 54 k-points) on 16 vCPUs (Intel Xeon), summing to 29 min.", "Gaussian-process model of a hybrid's correction to the bands, 5 runs: 2 to 7 s each on 4 vCPUs (AMD EPYC), summing to 24 s.", "HSE06+SOC single point with band energies, 9 runs (28 atoms, 12 k-points, bands at 6 k-points, light settings): 2.5 to 6.0 min each on 32 vCPUs (Intel Xeon), summing to 38 min.", "BoltzTraP2, band interpolation and Boltzmann transport (28 atoms, 38 bands, 483 irreducible k-points): 47 s on 4 vCPUs (AMD EPYC).", "BoltzTraP2, band interpolation and search for valleys (28 atoms, 38 bands, 483 irreducible k-points): 29 s on 4 vCPUs (AMD EPYC).", "Together these used 28 vCPU-hours."]}}